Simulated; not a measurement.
{"formula": "TlBiTe2", "space_group": "R-3m", "property": "relaxed structure and ground state", "method": {"name": "LAK", "program": "VASP 6.6.1", "in_general": "The crystal is relaxed with density functional theory in VASP, a plane-wave PAW code, using LAK, a meta-GGA functional, with spin. DFT starts from a learned potential's guess (PET-MAD or PET-OMat) where that lies near the starting structure, and from the starting structure too where the guess goes far. A few collinear magnetic orders are tried wherever a moment survives, and the relaxation keeps the starting symmetry unless such an order lowers it. All this is at 0 K, for perfectly ordered crystals, without zero-point energy, spin–orbit coupling, a Hubbard U or long-range dispersion forces. VASP gives the energies, forces and stresses, and our own optimiser moves the atoms and the cell, with the stress corrected for the finite cutoff.", "caveats": ["Spin–orbit coupling, which is left out, may narrow or close this gap. In our tests on 266 insulators with bismuth, pooled over methods from PBE and r²SCAN to hybrids and G₀W₀, it took 0.45 eV off the gap in the median, and up to 1.7."]}, "structure": {"cell": {"a": 4.679, "c": 24.655}, "sites": [["Tl", "3a", 0, 0, 0], ["Bi", "3b", 0, 0, 0.5], ["Te", "6c", 0, 0, 0.239]], "relaxed_in": "LAK", "starting_structure": "a calculated one from the Materials Project", "before_relaxation": {"space_group": "R-3m", "cell": {"a": 4.553, "c": 23.891}, "sites": [["Tl", "3a", 0, 0, 0], ["Bi", "3b", 0, 0, 0.5], ["Te", "6c", 0, 0, 0.2407]]}}, "values": {"volume_Å3_per_atom": 38.95, "density_g_per_cm3": 7.13, "formation_energy_eV_per_atom": -0.314, "band_gap_eV": 0.93, "least_direct_gap_eV": 0.93, "magnetic_order": "none"}, "measured": ["Measured at an unlisted temperature: a = 4.527 Å and c = 23.118 Å (Hockings and White, Acta Crystallographica 14, 328, 1961; COD 2310403). The relaxed volume is 13.9% larger. Only the cell is compared, since that entry's coordinates are uncertain."], "notes_on_the_results": {"notes": ["Relaxed TlBiTe₂: space group R-3m, 4 atoms in the primitive cell, 38.95 Å³ per atom, 7.13 g/cm³", "Neighbours: Tl has 6 Te at 3.56 Å [TlTe₆ octahedron, angles 82 to 98°]. Bi has 6 Te at 3.24 Å [BiTe₆ octahedron]. Te has 3 Bi at 3.24 Å and 3 Tl at 3.56 Å.", "Formation energy: −0.314 eV per atom, from hcp Tl (space group P6_3/mmc), rhombohedral Bi (space group R-3m) and trigonal Te (space group P3_121).", "Magnetism: no moments survive from a start with parallel spins.", "Band gap (LAK): 0.93 eV, direct, at Γ. Spin–orbit coupling, which is left out, may narrow or close this gap. In our tests on 266 insulators with bismuth, pooled over methods from PBE and r²SCAN to hybrids and G₀W₀, it took 0.45 eV off the gap in the median, and up to 1.7."]}, "run_times": {"this_calculation": ["VASP, LAK single point (4 atoms, 32 k-points, spin-polarised, light settings): 84 s on 4 vCPUs (AMD EPYC).", "The learned potential PET-OMat, finite-difference Hessian to precondition DFT's relaxation, 2 runs (4 atoms): 8 to 12 s each on 4 vCPUs (Intel Xeon).", "VASP, LAK relaxation, 2 runs (4 atoms): 4.1 min (64 k-points, 5 steps) and 4.2 min (196 k-points, 3 steps) on 4 vCPUs (AMD EPYC).", "VASP, LAK single point with band energies (4 atoms, 196 k-points, bands at 123 k-points): 6.5 min on 4 vCPUs (AMD EPYC).", "Together these used 66 vCPU-minutes."]}}